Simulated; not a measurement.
{"formula": "K2HgPo", "space_group": "Fm-3m", "property": "spin–orbit splittings at the band edges", "method": {"name": "r²SCAN with spin–orbit coupling", "program": "dft", "known_error": "In our tests on 11 semiconductors with no atom heavier than tellurium, r²SCAN's split-off energies were typically 5% under the measured ones (in Carrier and Wei, arXiv:cond-mat/0403409), while its gaps are usually too narrow, and its spin splittings have had only one test against measurement (Sakano et al., arXiv:1205.3005)."}, "notes": ["The bands, and so the gap, were made self-consistent with spin–orbit coupling, with no atom moved.", "The crystal has an inversion, which with time reversal keeps every level twofold, so no band's spins are split.", "The remaining notes are on the crystal's structure and ground state.", "Nearly all the compounds of Po from which the hull is built are copies of like elements' compounds, so a missing competing phase is likelier than usual.", "Without spin–orbit coupling, the gap in r²SCAN+rVV10 of a compound of Pb, Bi or Po can be far wider than the real one, as it is in PbTe and Bi₂Te₃.", "With spin–orbit coupling a gap in r²SCAN+rVV10 is usually too narrow, so it needn't be nearer the real one than the gap without."], "values": {"r²SCAN_gap_without_the_coupling_eV": 1.89, "r²SCAN_gap_with_the_coupling_eV": 1.32, "valence_top_at": "L", "conduction_bottom_at": "L", "valence_spin_splitting_meV": 0, "valence_spin_splitting_coefficient_α_eV_Å": 0, "conduction_spin_splitting_meV": 0, "conduction_spin_splitting_coefficient_α_eV_Å": 0}, "structure": {"cell": {"a": 8.321}, "sites": [["K", "8c", 0.25, 0.25, 0.25], ["Hg", "4a", 0, 0, 0], ["Po", "4b", 0.5, 0.5, 0.5]], "relaxed_in": "r²SCAN+rVV10", "starting_structure": "a guess, made by putting other elements into another crystal's structure, with its cell estimated from like compounds, by learned potentials and a fit to DFT's volumes"}, "ground_state": {"method": "r²SCAN+rVV10", "program": "dft", "energy_above_hull_meV_per_atom": 0, "magnetic_order": "none"}, "notes_on_the_results": {"notes": ["Without the coupling, the valence edge at L has three levels within 503 meV. With it, the second pair of levels there lies 318 meV lower than the first, and the third 2.15 eV lower. The closest fit to one threefold level has a split-off energy of 1.95 eV. That doesn't count as a value, since levels so far apart may be unrelated, and fit by chance.", "Without the coupling, the conduction edge at L has three levels within 761 meV. With it, the second pair of levels there lies 782 meV higher than the first, and the third 1.16 eV higher. The closest fit to one threefold level has a split-off energy of 688 meV. That doesn't count as a value, since levels so far apart may be unrelated, and fit by chance."]}, "run_times": {"this_property": ["r²SCAN single point, 2 runs (4 atoms): 4 s (4×4×4 k-mesh) and 4 s (7×7×7 k-mesh) on 4 vCPUs (Intel Xeon).", "r²SCAN single point with band energies, 2 runs (4 atoms, 4×4×4 k-mesh): 4 s (bands at 12 k-points) and 5 s (bands at 33 k-points) on 4 vCPUs (Intel Xeon).", "r²SCAN+SOC single point with band energies (4 atoms, 4×4×4 k-mesh, with a search for the band edges over many further k-points): 15 s on 16 vCPUs (Intel Xeon).", "Together these used 5.1 vCPU-minutes."]}}